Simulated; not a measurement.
{"formula": "Sr2ZnSi", "space_group": "P2_1/m", "property": "plasma frequency and Fermi velocity", "method": {"name": "r²SCAN", "program": "The DFT code and BoltzTraP2 26.3.1", "known_error": "In our tests on 28 metals, its plasma frequencies missed the measured ones by 13% in the median and were mostly too high, most of all in the magnets Fe and FeSn, at 1.7 and 2.6 times the measured."}, "notes": ["BoltzTraP2 interpolated the bands from 654 irreducible k-points. The sums over the Fermi surface are at 300 K, without spin–orbit coupling. The plasma frequency is Drude's, unscreened. All electrons are taken to have one mean free path λ, which isn't calculated. Correlations that make electrons heavier are left out."], "caution": "Some of these results are doubtful; see the notes after them.", "structure": {"cell": {"a": 6.542, "b": 4.351, "c": 8.822, "beta": 109.9}, "sites": [["Sr", "2e", 0.2084, 0.25, 0.422], ["Sr", "2e", 0.2227, 0.25, 0.9353], ["Zn", "2e", 0.6023, 0.25, 0.7722], ["Si", "2e", 0.6313, 0.25, 0.2842]], "relaxed_in": "r²SCAN", "starting_structure": "a calculated one from the Alexandria database"}, "values": {"plasma_frequency_eV": 0.58, "rms_fermi_velocity_1e5_m_per_s": 2.03, "resistivity_times_mean_free_path_1e-16_ohm_m2": 359, "lowest_plasma_frequency_eV": 0.37, "highest_plasma_frequency_eV": 0.7, "resistivity_times_mean_free_path_along_best_axis_1e-16_ohm_m2": 262, "resistivity_times_mean_free_path_along_worst_axis_1e-16_ohm_m2": 591}, "ground_state": {"method": "r²SCAN", "program": "dft", "energy_above_hull_meV_per_atom": 30, "magnetic_order": "none"}, "notes_on_the_results": {"notes": ["The plasma frequency is 0.70 eV at 17° from [101], 0.62 along [10−1] and 0.37 along b, with a root mean square of 0.58. On their own k-mesh, these sums have 0.092 states per eV and atom at the Fermi level.", "The resistivity times λ is 262 × 10⁻¹⁶ Ω m² normal to the bc plane, 352 along c and 591 along b, with a harmonic mean of 359.", "In this method it has few carriers, whose number rests on a slight overlap of the bands, so these figures are only rough.", "The remaining notes are on the crystal's structure and ground state.", "The ground state's bands, in r²SCAN, touch or overlap only slightly, and that functional can close a real gap."]}, "run_times": {"this_property": ["r²SCAN single point with band energies, 5 runs (8 atoms, 200 k-points): from 8 s (bands at 95 k-points) to 15 s (bands at 654 k-points) on 16 vCPUs (AMD EPYC), summing to 56 s.", "BoltzTraP2, band interpolation and Boltzmann transport, 3 runs (8 atoms, 4 bands): from 2 s (95 irreducible k-points) to 4 s (654 irreducible k-points) on 4 vCPUs (AMD EPYC), summing to 9 s.", "Together these used 16 vCPU-minutes."]}}